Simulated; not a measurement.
{"formula": "Cu4HfTe4", "space_group": "I-42m", "property": "band gap under pressure", "method": {"name": "r²SCAN+rVV10, from cells of slightly less and more volume with the shape and atoms relaxed, at 0 K", "program": "dft", "known_error": "In our tests of r²SCAN on nine mostly stiff crystals without moments, the gap's dE/d ln V was on average 1.0 eV from the measured one and its dE/dP 7 meV per GPa, though a soft crystal's error per GPa can be many times that."}, "notes": ["The slopes leave out spin–orbit coupling, which can change them.", "The remaining notes are on the crystal's structure and ground state.", "r²SCAN+rVV10 puts Cu's and Ag's filled d levels too high, so such a compound's gap is typically 0.6 to 1.1 eV too narrow, and can close."], "values": {"gap_slope_with_pressure_meV_per_GPa": -36.4, "gap_slope_with_log_volume_eV": 2.17, "least_direct_gap_slope_with_log_volume_eV": 1.42, "hydrostatic_bulk_modulus_GPa": 59.7}, "structure": {"cell": {"a": 5.973, "c": 12.214}, "sites": [["Cu", "4c", 0, 0.5, 0], ["Cu", "4e", 0, 0, 0.2327], ["Hf", "2a", 0, 0, 0], ["Te", "8i", 0.2357, 0.2357, 0.3721]], "relaxed_in": "r²SCAN+rVV10", "starting_structure": "a calculated one from the Alexandria database"}, "ground_state": {"method": "r²SCAN+rVV10", "program": "dft", "energy_above_hull_meV_per_atom": 54, "band_gap_eV": 1.37, "band_gap_with_spin_orbit_eV": 1.28, "magnetic_order": "none"}, "notes_on_the_results": {"notes": ["With 2% less and more volume (steps of 0.02 in ln V), and the shape and atoms relaxed, the pressure changes by +1.26 and −1.13 GPa, which is a bulk modulus of 59.7 GPa. Each 1% of volume changes a by 0.37% and c by 0.26%.", "The r²SCAN+rVV10 gap changes by −44 meV when squeezed and by +43 meV when stretched, so dE/d ln V is 2.17 eV and dE/dP is −36.4 meV per GPa.", "The least direct gap changes by −29 meV when squeezed and by +28 meV when stretched, so its dE/d ln V is 1.42 eV and its dE/dP is −23.7 meV per GPa."]}, "run_times": {"this_property": ["r²SCAN+rVV10 relaxation in a fixed cell, 5 runs (9 atoms, 200 k-points): from 9 s (2 steps) to 16 s (4 steps) on 16 vCPUs (AMD EPYC), summing to 60 s.", "r²SCAN+rVV10 single point with band energies, 3 runs (9 atoms, 75 k-points): from 20 s (bands at 38 k-points) to 21 s (bands at 32 k-points) on 4 vCPUs (AMD EPYC), summing to 61 s.", "Together these used 20 vCPU-minutes."]}}